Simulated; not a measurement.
{"formula": "CaNi(SeO4)2", "space_group": "R-3", "property": "magnetic ground state among collinear orders", "method": {"name": "r²SCAN+U (U = 2.4 eV on Ni)", "program": "dft", "known_error": "On oxides and halides with a U in our tests, it told rightly whether a magnet has a net moment or is an antiferromagnet in 158 of 184, missed measured ordered moments by 0.3 μB on average, and gave an order to 10 of 11 that really have none. Its competing phases and elements may have used one too. Put on one zero, their energies agreed within 0.13 meV per atom in nine of ten, but about one magnetic run in fifty ended in another state."}, "notes": ["The moments are spins alone, and a site's is that within a sphere whose radius is about 0.4 of its atom's shortest bond.", "In our tests on oxides of divalent Mn or Ni, the gap in r²SCAN with a U was mostly too narrow, by up to 1.8 eV."], "caution": "Some of these results are doubtful; see the notes after them.", "values": {"magnetic_order": "ferromagnetic", "kind_of_order_is_decided_in_this_method": false, "net_moment_μB_per_formula_unit": 2.0, "magnetisation_T": 0.16, "site_moments_μB": {"Ni": 1.73}, "list_of_orders": [{"order": "parallel spins", "energy_meV_per_magnetic_atom": 0}, {"order": "spins opposed in none of the Ni–Ni pairs at 4.87 Å and all at 7.57 Å", "energy_meV_per_magnetic_atom": 0.0}, {"order": "spins opposed in 2/3 of the Ni–Ni pairs at 4.87 Å and 1/3 at 7.57 Å", "energy_meV_per_magnetic_atom": 0.7}, {"order": "spins opposed in 2/3 of the Ni–Ni pairs at 4.87 Å and 2/3 at 7.57 Å", "energy_meV_per_magnetic_atom": 0.7}]}, "structure": {"cell": {"a": 4.87, "c": 21.099}, "sites": [["Ca", "3a", 0, 0, 0], ["Ni", "3b", 0, 0, 0.5], ["Se", "6c", 0, 0, 0.2465], ["O", "6c", 0, 0, 0.3246], ["O", "18f", 0.0046, 0.3282, 0.7748]], "relaxed_in": "r²SCAN+U (U = 2.4 eV on Ni)", "starting_structure": "a calculated one from the Alexandria database"}, "ground_state": {"method": "r²SCAN+U", "program": "dft", "energy_above_hull_meV_per_atom": 91}, "notes_on_the_results": {"notes": ["By their coarse meshes of k-points, the list's energies can be several meV off.", "The lowest orders that were compared lie within 1 meV per magnetic atom of each other, so in this method the crystal would order only below about 10 K, if at all, unless other pairs of spins couple more strongly.", "The magnetic order is undecided, since the lowest states are too close to rank with confidence. One of them has opposed spins and no net moment, and the values are for another.", "This is the lowest state found from five collinear starts. The list's distances and energies, per Ni, are from rougher runs with fewer k-points, on the structure relaxed from parallel spins. With the full k-points, and relaxed only where that promised a gain, the best other state lies within 0.1 meV per Ni of it. The gap depends on the order: in r²SCAN+U and on the same k-points, another state, with opposed spins and no net moment, has a gap that is 0.06 eV wider. The list leaves out the state without moments, which lies at +2838."]}}